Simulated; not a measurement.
{"fragment": "CH3C(C)C(CH3)O", "formula": "C5H6O", "face": "Ru(0001)", "about": "Part of a network of reactions for the thermal atomic layer deposition of Ru on itself. The slab was cut from the crystal at rev-vdW-DF2's lattice (a = 2.711, c = 4.276 Å), and is 6.4 Å thick, with its lowest 50% of atoms held. In rev-vdW-DF2's tests of this slab with Cl, CO and an adatom, a finer k-mesh than the energies' moved an energy of adsorption by up to 0.01 eV (0.5%), a wider cell (where the site was the same) by 0.01 eV (0.6%), and more held layers by 0.07 eV (3.3%), where the percentages are of those energies' mean size.", "method": "Plane-wave PAW DFT. rev-vdW-DF2 made the structures and vibrations, from starts that learned potentials proposed, and r²SCAN+rVV10, optB88-vdW and RPBE are single points on those structures. optB88-vdW is close kin to rev-vdW-DF2, so their agreement shows little, and RPBE has no dispersion, so it binds large fragments too weakly. A star marks what is adsorbed. Each fragment is alone in its cell on a clean face, where a film that grows is crowded and rough. Energies are electronic, with no zero-point energy unless they say so. The slab is Ru64, with its lowest 32 atoms held, in a cell of 1.02 nm² by 25 Å, with a dipole correction. Its k-mesh is 2×2 shifted for structures and 3×3 shifted for energies, which are extrapolated from a Gaussian smearing of 0.2 eV. Each energy had a search for lower electronic states. rev-vdW-DF2's also tested for a magnet, and the other methods have spin only where it found one. Free molecules and solids were relaxed in rev-vdW-DF2 too, in cells and meshes of their own, and each method has one cutoff for them and the slab. Atoms count as bonded within 1.22 times the sum of their covalent radii plus 0.1 Å, and hollows of different stacking aren't told apart. Wavenumbers are with the slab held still, so by the reduced mass the stretch of a bond to one of its atoms is too low, by up to about half where that atom is much the lighter.", "search": "The learned potential PET-MAD relaxed 112 starts, which were made by docking it at random sites. It then tried 96 changes to the lowest. Another learned potential relaxed 144 more starts. DFT relaxed 5 of the proposed structures.", "known_errors": ["Against 9 binding energies of H, O and small molecules on Ru, Rh and Ir, derived from measurements, the mean absolute error was 0.33 eV (29% of the mean size) in rev-vdW-DF2, 0.49 (43%) in r²SCAN+rVV10, 0.33 (29%) in optB88-vdW and 0.29 (25%) in RPBE. In rev-vdW-DF2, all of them were too strong. RPBE's error is mostly that of NH₃ and two alkanes, which it binds too weakly or not at all. In rev-vdW-DF2, 7 differences between them of over 0.2 eV (0.61 on average) were 25% off, and 100% had the right sign. So rev-vdW-DF2 missed our pass mark (0.2 eV and 25%, with differences under 50% off and 85% right in sign). Trends between faces are barely tested. No measured case had a halogen, a precursor or a large ligand, or was on Mo or a compound.", "A random 75 early fragments were searched again, about three times as hard and from another seed. In rev-vdW-DF2 that found a state over 0.1 eV lower (3% of a mean formation energy) in 6 of them, by at most 0.8 eV. The larger ones among them had had about 50 to 65 starts on PET-MAD, where later ones have 112."], "formation_energy_eV": {"reaction": "5 CH4(g) + H2O(g) → CH3C(C)C(CH3)O* + 8 H2(g)", "rev-vdW-DF2": 3.44, "r²SCAN+rVV10": 3.84, "optB88-vdW": 3.42, "RPBE": 5.39, "range": "1.97 eV, 49% of their mean size (0.42 eV without RPBE)", "signs": "agree"}, "in_rev-vdW-DF2": {"bonded": "C to 3 Ru; C to 1 Ru; O to 1 Ru", "bonds_to_the_slab_Å": {"C1–Ru(s)": [1.99, 2.02, 2.06], "C2–Ru(s)": [2.3], "O12–Ru(s)": [2.08]}, "own_bonds_Å": {"C1–C2": 1.45, "C2–C3": 1.52, "C2–C7": 1.45, "C7–C8": 1.5, "C7–O12": 1.28}, "bader_charge_e": -0.76, "bader_charges_e": {"C1": -0.52, "C2": -0.09, "C3": 0.03, "C7": 0.78, "C8": 0.01, "O12": -1.1}, "work_function_eV": {"clean": 5.3, "with_it": 4.42}, "d_band_centre_of_the_bonded_atoms_when_clean_eV": -1.46, "largest_move_of_a_slab_atom_Å": 0.11, "wavenumbers_cm-1": "49 107 112 142 152 227 253 267 327 339 472 520 521 571 604 767 960 971 983 1009 1075 1210 1277 1336 1353 1383 1413 1423 1432 1447 2907 2938 2962 2998 3002 3060", "poses_and_their_eV_above_it_on_the_structures_mesh": [["C to 3 Ru; C to 1 Ru; O to 1 Ru", 0.0], ["C to 3 Ru; C to 1 Ru; O to 2 Ru", 0.03], ["C to 3 Ru; C to 1 Ru; O to 2 Ru", 0.06], ["C to 3 Ru; O to 1 Ru", 0.28]], "structure_Å": "C1 0.00 0.00 1.23; C2 0.02 1.03 2.25; C3 -1.20 1.22 3.12; H4 -2.10 0.87 2.58; H5 -1.13 0.63 4.05; H6 -1.36 2.28 3.39; C7 1.28 1.56 2.74; C8 1.33 2.23 4.08; H9 0.77 3.17 4.05; H10 0.87 1.61 4.86; H11 2.37 2.45 4.34; O12 2.39 1.52 2.11; Ru(s) -1.47 -0.80 0.09; Ru(s) 1.38 -0.82 0.05; Ru(s) -0.07 1.68 0.04; Ru(s) 2.65 1.59 0.05"}, "run_times": ["a search for a fragment's poses with the learned potential PET-MAD (76 atoms): 357 s on 16 vCPUs (AMD EPYC).", "relaxations with a learned potential, and not DFT (76 atoms): 24 s on one shared H100.", "rev-vdW-DF2 relaxation of a slab, 6 runs (64 to 76 atoms): 29 to 251 s each on 16 vCPUs (AMD EPYC).", "rev-vdW-DF2 single point on a slab, with a search for lower electronic states, 4 runs (64 to 76 atoms): 18 to 319 s each on 16 vCPUs (AMD EPYC).", "r²SCAN+rVV10 single point on a slab, with a search for lower electronic states, 2 runs (64 to 76 atoms): 115 to 161 s each on 16 vCPUs (AMD EPYC).", "optB88-vdW single point on a slab, with a search for lower electronic states, 2 runs (64 to 76 atoms): 35 to 48 s each on 16 vCPUs (AMD EPYC).", "RPBE single point on a slab, with a search for lower electronic states, 2 runs (64 to 76 atoms): 31 to 38 s each on 16 vCPUs (AMD EPYC).", "rev-vdW-DF2 force constants of an adsorbate by finite differences in the DFT code, 2 runs (76 atoms): 475 to 498 s each on 16 vCPUs (AMD EPYC)."]}